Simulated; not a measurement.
{"formula": "HfTi2Sn", "space_group": "Cmcm", "property": "orbital make-up of the electronic states", "method": {"name": "r²SCAN, with Löwdin's projections of the states", "program": "our DFT code", "known_error": "In our tests on 61 crystals, our DFT code and VASP agreed within 0.05 eV on a centre and 1 point on a share nine times in ten, but another choice of orbitals often changes a share by 10 to 60% of itself, and typically moves a centre by 0.1 eV, or by 0.3 for an early metal's d and 0.7 for a metal's p."}, "notes": ["Our DFT code projects the states on free atoms' orbitals, made orthogonal by Löwdin's method, and our own script averages over energy, so counts and shares are approximate.", "A shell's centre is the mean energy of the middle 80% of its filled states, over all its element's atoms, and its marks are the means around their 10% and 90% points. Its count includes its share of the bonds, so a formally empty shell has one too.", "Energies are from the Fermi level, and states are counted down to −17 eV. A shell may have gaps between its marks, so its centre is a mean and needn't be a level. Weight in a distant band can pull a mark far out, and the centre too.", "Densities of states are of both spins, and are converged to about 5%, except beside narrow peaks and in dips. Those at the Fermi level are averaged over about 0.1 eV, so beside a steep edge they take in its tail.", "The rest of the states lies in shells that aren't named, such as most elements' outer s, or in no orbital, as between the atoms. Most metals' empty p shells aren't projected on, so their neighbours' counts and shares take in part of that weight.", "These states are calculated without spin–orbit coupling, which would split Hf 5d and Sn 5p."], "caution": "The crystal's structure or ground state is in some doubt; see the notes after the results.", "values": {"filled_shells": {"Hf 5d": {"electrons_per_atom": 3.1, "centre_eV": -1.78, "lower_mark_eV": -5.6, "upper_mark_eV": -0.4}, "Ti 3d": {"electrons_per_atom": 2.9, "centre_eV": -1.29, "lower_mark_eV": -2.8, "upper_mark_eV": -0.4}, "Sn 5s": {"electrons_per_atom": 1.3, "centre_eV": -8.12, "lower_mark_eV": -9.2, "upper_mark_eV": -5.2}, "Sn 5p": {"electrons_per_atom": 3.2, "centre_eV": -2.84, "lower_mark_eV": -4.8, "upper_mark_eV": -1.2}}, "states_at_the_fermi_level_per_eV_per_atom": 0.51, "mean_states_per_eV_per_atom_in_ranges_from_the_fermi_level": {"−1.5 to 0 eV": 1.06, "−0.3 to 0 eV": 0.48, "0 to 0.3 eV": 0.6, "0 to 1.5 eV": 0.93}, "shares_at_the_fermi_level_percent": {"Ti 3d": 64, "Hf 5d": 26, "Sn 5p": 5, "the rest": 5}, "states_at_the_fermi_level_per_eV_per_atom_of_its_element": {"Hf 5d": 0.53, "Ti 3d": 0.66, "Sn 5s": 0.004, "Sn 5p": 0.099}}, "structure": {"cell": {"a": 3.967, "b": 19.963, "c": 3.99}, "sites": [["Hf", "4c", 0, 0.1971, 0.25], ["Ti", "4c", 0, 0.5513, 0.25], ["Ti", "4c", 0, 0.9484, 0.25], ["Sn", "4c", 0, 0.3428, 0.25]], "relaxed_in": "r²SCAN", "starting_structure": "a calculated one from the Alexandria database"}, "ground_state": {"method": "r²SCAN", "program": "our DFT code", "energy_above_hull_meV_per_atom": 11, "magnetic_order": "antiferromagnetic", "kind_of_order_is_decided_in_this_method": false}, "notes_on_the_results": {"notes": ["Within 1.5 eV of the Fermi level the density of states, per eV and atom and averaged over about 0.1 eV, is highest (1.69) at the upper end of that range. Within 1.5 eV of the Fermi level it is lowest (0.46) at −0.20 eV.", "The remaining notes are on the crystal's structure and ground state.", "The magnetic order is undecided, since the lowest states are too close to rank with confidence. Only some starts reach its moments, and DFT often gives such a metal moments that the real one lacks, so this one's may not be real."]}, "run_times": {"this_property": ["Our DFT code, r²SCAN single point with density of states (16 atoms, 180 k-points, 1,071-point k-mesh for the density of states, spin-polarised): 2.1 min on 16 vCPUs (AMD EPYC)."]}}